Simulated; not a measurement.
{"series": "CoCl*, on the clean faces of conductors", "what_changes": "the face", "about": "These values are gathered from the members' own records, and the series may have further members that aren't given here. A pair of members is compared in the methods that have both. The methods disagree on it if two put it in opposite orders, each by more than any stated margin, and it's otherwise too close to tell if one is within that margin. Signs are counted likewise. A percentage is null where the mean size is within the margin. Agreement between methods doesn't show that they're right.", "quantities": [{"quantity": "the energy of Co(solid) + HCl(g) → CoCl* + 0.5 H2(g), in eV", "methods_and_checks": ["Plane-wave PAW DFT. rev-vdW-DF2 made the structures and vibrations, from starts that learned potentials proposed, and r²SCAN+rVV10, optB88-vdW and RPBE are single points on those structures. optB88-vdW is close kin to rev-vdW-DF2, so their agreement shows little, and RPBE has no dispersion, so it binds large fragments too weakly. A star marks what is adsorbed. Each fragment is alone in its cell on a clean face, where a film that grows is crowded and rough. Energies are electronic, with no zero-point energy unless they say so. Against 9 binding energies of H, O and small molecules on Ru, Rh and Ir, derived from measurements, the mean absolute error was 0.33 eV (29% of the mean size) in rev-vdW-DF2, 0.49 (43%) in r²SCAN+rVV10, 0.33 (29%) in optB88-vdW and 0.29 (25%) in RPBE. In rev-vdW-DF2, all of them were too strong. RPBE's error is mostly that of NH₃ and two alkanes, which it binds too weakly or not at all. In rev-vdW-DF2, 7 differences between them of over 0.2 eV (0.61 on average) were 25% off, and 100% had the right sign. So rev-vdW-DF2 missed our pass mark (0.2 eV and 25%, with differences under 50% off and 85% right in sign). Trends between faces are barely tested. No measured case had a halogen, a precursor or a large ligand, or was on Mo or a compound. In all 26 whole reactions that were checked against tabulated enthalpies (of metal halides, carbonyls and RuO₄), all four methods put the way from the gaseous precursor to the film too far uphill, by a mean 1.6 to 1.9 eV a molecule (47% to 57% of the mean size). Their spread doesn't show this error, and how it's shared among the steps is unknown."], "members": [{"member": "Co(0001)", "rev-vdW-DF2": -0.34, "r²SCAN+rVV10": -0.63, "optB88-vdW": -0.46, "RPBE": -0.27}, {"member": "CoAl(110)", "note": "It has a moment, but r²SCAN+rVV10 would make the whole slab a magnet. So that method ran without spin, and its energy includes rev-vdW-DF2's change with spin, of -0.49 eV. It had the program's warning on its electronic state: lower energy magnetic state. The solid metal has r²SCAN+rVV10's own change with spin, which is larger than rev-vdW-DF2's. So no energy against it is given in that method where the surface takes rev-vdW-DF2's.", "rev-vdW-DF2": -0.55, "optB88-vdW": -0.66, "RPBE": -0.61}, {"member": "CoSi(100)", "note": "It has a moment, but r²SCAN+rVV10 would make the whole slab a magnet. So that method ran without spin, and its energy includes rev-vdW-DF2's change with spin, of -0.07 eV. The solid metal has r²SCAN+rVV10's own change with spin, which is larger than rev-vdW-DF2's. So no energy against it is given in that method where the surface takes rev-vdW-DF2's.", "rev-vdW-DF2": -0.84, "optB88-vdW": -0.91, "RPBE": -0.59}, {"member": "CoSi₂(110)", "rev-vdW-DF2": -1.77, "r²SCAN+rVV10": -1.79, "optB88-vdW": -1.66, "RPBE": -1.41}, {"member": "CoSi₂(111)", "rev-vdW-DF2": -1.17, "r²SCAN+rVV10": -1.05, "optB88-vdW": -1.18, "RPBE": -0.95}], "agreement": {"margin": 0.05, "all methods but RPBE": {"on_each_member's_sign": {"agree": 5, "disagree": 0}, "on_each_pair's_order": {"agree": 10, "disagree": 0}}, "all methods": {"on_each_member's_sign": {"agree": 5, "disagree": 0}, "on_each_pair's_order": {"agree": 9, "disagree": 0, "too_close_to_tell": 1}}, "optB88-vdW against rev-vdW-DF2": {"on_each_member's_sign": {"agree": 5, "disagree": 0}, "on_each_pair's_order": {"agree": 10, "disagree": 0}, "mean_difference": -0.04, "mean_absolute_difference_as_percent_of_the_mean_size": 9.0, "mean_absolute_difference_in_changes_between_members_as_percent_of_their_mean_size": 16.1}, "r²SCAN+rVV10 against rev-vdW-DF2": {"on_each_member's_sign": {"agree": 3, "disagree": 0}, "on_each_pair's_order": {"agree": 3, "disagree": 0}, "mean_difference": -0.0633, "mean_absolute_difference_as_percent_of_the_mean_size": 13.1, "mean_absolute_difference_in_changes_between_members_as_percent_of_their_mean_size": 28.7}, "RPBE against rev-vdW-DF2": {"on_each_member's_sign": {"agree": 5, "disagree": 0}, "on_each_pair's_order": {"agree": 9, "disagree": 0, "too_close_to_tell": 1}, "mean_difference": 0.168, "mean_absolute_difference_as_percent_of_the_mean_size": 20.6, "mean_absolute_difference_in_changes_between_members_as_percent_of_their_mean_size": 29.3}}}]}